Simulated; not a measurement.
{"formula": "Ni3Mn2Nb(PO4)6", "space_group": "P1", "property": "band gap and magnetic moments under pressure", "method": {"name": "r²SCAN+U (U = 2.4 eV on Ni and 1.7 eV on Mn), from cells of slightly less and more volume with the shape and atoms relaxed, at 0 K", "program": "dft", "known_error": "In our tests of r²SCAN on nine mostly stiff crystals without moments, the gap's dE/d ln V was on average 1.0 eV from the measured one and its dE/dP 7 meV per GPa, though a soft crystal's error per GPa can be many times that, and those tests say nothing of a magnet's slopes."}, "notes": ["The remaining notes are on the crystal's structure and ground state.", "In our tests on oxides, the gap in r²SCAN with a U missed measured ones by 0.5 eV on average, and was about as often too wide as too narrow.", "r²SCAN+U can choose the wrong magnetic order, or give one to a crystal that really has none.", "With a U, an order of the d orbitals can distort a crystal far more than it really does."], "caution": "Some of these results are doubtful; see the notes after them.", "values": {"gap_slope_with_pressure_meV_per_GPa": 12.2, "gap_slope_with_log_volume_eV": -1.29, "least_direct_gap_slope_with_log_volume_eV": -0.33, "log_moment_slope_with_log_volume": 0.91, "hydrostatic_bulk_modulus_GPa": 106}, "structure": {"cell": {"a": 8.283, "b": 8.288, "c": 8.584, "alpha": 118.1, "beta": 92.6, "gamma": 117.57}, "sites": [["Ni", "1a", 0, 0, 0], ["Ni", "1a", 0.216, 0.5783, 0.799], ["Ni", "1a", 0.4952, 0.0025, 0.4986], ["Mn", "1a", 0.3587, 0.2946, 0.6588], ["Mn", "1a", 0.8505, 0.2733, 0.1352], ["Nb", "1a", 0.7144, 0.5877, 0.3034], ["P", "1a", 0.1184, 0.8194, 0.623], ["P", "1a", 0.2914, 0.5034, 0.1098], ["P", "1a", 0.4111, 0.0736, 0.1851], ["P", "1a", 0.5992, 0.7809, 0.6933], ["P", "1a", 0.8137, 0.4978, 0.8988], ["P", "1a", 0.9017, 0.1007, 0.4042], ["O", "1a", 0.0467, 0.9363, 0.7635], ["O", "1a", 0.091, 0.3172, 0.0804], ["O", "1a", 0.1009, 0.2423, 0.5558], ["O", "1a", 0.181, 0.6954, 0.6596], ["O", "1a", 0.2587, 0.1121, 0.1432], ["O", "1a", 0.2734, 0.9976, 0.596], ["O", "1a", 0.3029, 0.4587, 0.9181], ["O", "1a", 0.3215, 0.7155, 0.257], ["O", "1a", 0.3936, 0.8706, 0.0377], ["O", "1a", 0.4214, 0.121, 0.3842], ["O", "1a", 0.4459, 0.5831, 0.6948], ["O", "1a", 0.4592, 0.4885, 0.1828], ["O", "1a", 0.5244, 0.8832, 0.6337], ["O", "1a", 0.6095, 0.3299, 0.7415], ["O", "1a", 0.6218, 0.2674, 0.2185], ["O", "1a", 0.6815, 0.6758, 0.5407], ["O", "1a", 0.7488, 0.1298, 0.4714], ["O", "1a", 0.753, 0.9575, 0.8873], ["O", "1a", 0.7882, 0.4471, 0.0604], ["O", "1a", 0.8362, 0.8574, 0.3246], ["O", "1a", 0.8561, 0.7226, 0.9802], ["O", "1a", 0.9221, 0.1403, 0.2449], ["O", "1a", 0.9599, 0.6437, 0.4197], ["O", "1a", 0.9634, 0.457, 0.8363]], "relaxed_in": "r²SCAN+U (U = 2.4 eV on Ni and 1.7 eV on Mn)", "starting_structure": "a calculated one from the Materials Project"}, "ground_state": {"method": "r²SCAN+U", "program": "dft", "energy_above_hull_meV_per_atom": 117, "band_gap_eV": 0.11, "magnetic_order": "ferromagnetic"}, "notes_on_the_results": {"notes": ["With 1% less and more volume (steps of 0.01 in ln V), and the shape and atoms relaxed, in the same magnetic order, the pressure changes by +1.08 and −1.03 GPa, which is a bulk modulus of 106 GPa. Each 1% of volume changes a by 0.40%, b by 0.39% and c by 0.30%, and the angles too.", "The r²SCAN+U gap changes by +13 meV when squeezed and by −13 meV when stretched, so dE/d ln V is −1.29 eV and dE/dP is 12.2 meV per GPa.", "The least direct gap changes by +4 meV when squeezed and by −2 meV when stretched, so its dE/d ln V is −0.33 eV and its dE/dP is 3.1 meV per GPa.", "The integral of the spin density's size, which is 0.41 μB per atom, changes by −0.86% when squeezed and by +0.96% when stretched, so d ln m/d ln V is 0.91. The net moment doesn't change.", "A slope of under 1 eV in the volume is within the method's error, so even its sign is unsure.", "The remaining notes are on the crystal's structure and ground state.", "The crystal's relaxation began in space group R3 with 36 atoms in the primitive cell, and didn't keep that symmetry."]}, "run_times": {"this_property": ["r²SCAN+U relaxation in a fixed cell, 11 runs (72 atoms, 60 k-points, spin-polarised): from 3.2 min (2 steps) to 28 min (9 steps) on 16 vCPUs, summing to 2.0 h.", "r²SCAN+U single point, 3 runs (36 atoms, 5×5×5 k-mesh, spin-polarised): 1.8 to 2.7 min each on 16 vCPUs (Intel Xeon), summing to 6.9 min.", "r²SCAN+U single point with band energies, 3 runs (36 atoms, 5×5×5 k-mesh, spin-polarised): from 3.5 min (bands at 201 k-points) to 6.6 min (bands at 233 k-points) on 16 vCPUs, summing to 16 min.", "Together these used 37 vCPU-hours."]}}